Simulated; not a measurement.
{"formula": "La2Au2Al", "space_group": "C2/m", "property": "orbital make-up of the electronic states", "method": {"name": "r²SCAN, with Löwdin's projections of the states", "program": "our DFT code", "known_error": "In our tests on 61 crystals, our DFT code and VASP agreed within 0.05 eV on a centre and 1 point on a share nine times in ten, but another choice of orbitals often changes a share by 10 to 60% of itself, and typically moves a centre by 0.1 eV, or by 0.3 for an early metal's d and 0.7 for a metal's p."}, "notes": ["Our DFT code projects the states on free atoms' orbitals, made orthogonal by Löwdin's method, and our own script averages over energy, so counts and shares are approximate.", "A shell's centre is the mean energy of the middle 80% of its filled states, over all its element's atoms, and its marks are the means around their 10% and 90% points. Its count includes its share of the bonds, so a formally empty shell has one too.", "Energies are from the Fermi level, and states are counted down to −12 eV, or −17 for La 5d and Al 3p. A shell may have gaps between its marks, so its centre is a mean and needn't be a level. Weight in a distant band can pull a mark far out, and the centre too.", "Densities of states are of both spins, and are converged to about 5%, except beside narrow peaks and in dips. Those at the Fermi level are averaged over about 0.1 eV, so beside a steep edge they take in its tail.", "The rest of the states lies in shells that aren't named, such as most elements' outer s, or in no orbital, as between the atoms. Most metals' empty p shells aren't projected on, so their neighbours' counts and shares take in part of that weight.", "The d shell of La is wide enough to take in part of the neighbours' states, so its weight in the filled states and at the Fermi level can be too high.", "The f shell of La is empty in the free atom, so its count is mixed in from other states, and its weight in the filled states and at the Fermi level depends much on the projection.", "These states are calculated without spin–orbit coupling, which would split Au 5d."], "caution": "The crystal's structure or ground state is in some doubt; see the notes after the results.", "values": {"filled_shells": {"La 5d": {"electrons_per_atom": 2.2, "centre_eV": -2.1, "lower_mark_eV": -5.7, "upper_mark_eV": -0.2}, "La 4f": {"electrons_per_atom": 0.2, "centre_eV": -1.85, "lower_mark_eV": -5.3, "upper_mark_eV": -0.1}, "Au 5d": {"electrons_per_atom": 9.5, "centre_eV": -5.1, "lower_mark_eV": -5.8, "upper_mark_eV": -4.2}, "Al 3p": {"electrons_per_atom": 2.3, "centre_eV": -2.55, "lower_mark_eV": -5.9, "upper_mark_eV": -0.3}}, "states_at_the_fermi_level_per_eV_per_atom": 0.83, "mean_states_per_eV_per_atom_in_ranges_from_the_fermi_level": {"−1.5 to 0 eV": 0.63, "−0.3 to 0 eV": 0.75, "0 to 0.3 eV": 0.92, "0 to 1.5 eV": 0.89}, "shares_at_the_fermi_level_percent": {"La 5d": 54, "Al 3p": 19, "La 4f": 6, "Au 5d": 4, "the rest": 17}, "states_at_the_fermi_level_per_eV_per_atom_of_its_element": {"La 5d": 1.12, "La 4f": 0.13, "Au 5d": 0.088, "Al 3p": 0.78}}, "structure": {"cell": {"a": 11.356, "b": 4.475, "c": 11.335, "beta": 118.71}, "sites": [["La", "4i", 0.0015, 0, 0.3365], ["La", "4i", 0.1889, 0, 0.108], ["Au", "4i", 0.3485, 0, 0.4318], ["Au", "4i", 0.4858, 0, 0.1237], ["Al", "4i", 0.279, 0, 0.6375]], "relaxed_in": "r²SCAN", "starting_structure": "a calculated one from the Alexandria database"}, "ground_state": {"method": "r²SCAN", "program": "our DFT code", "energy_above_hull_meV_per_atom": 52, "magnetic_order": "ferromagnetic", "kind_of_order_is_decided_in_this_method": false}, "notes_on_the_results": {"notes": ["Within 1.5 eV of the Fermi level the density of states, per eV and atom and averaged over about 0.1 eV, is highest (0.98) at +0.40 eV. Within 1.5 eV of the Fermi level it is lowest (0.34) at −1.35 eV.", "The remaining notes are on the crystal's structure and ground state.", "The magnetic order is undecided, since the lowest states are too close to rank with confidence. DFT often gives a metal weak moments that the real one lacks, so this one's may not be real."]}, "run_times": {"this_property": ["Our DFT code, r²SCAN single point with density of states, 2 runs (10 atoms, 9×9×9 k-mesh, 16×16×16 k-mesh for the density of states, spin-polarised): 4.6 to 6.3 min each on 16 vCPUs (AMD EPYC)."]}}